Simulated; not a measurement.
{"formula": "Sr8Cu8O17", "space_group": "C2/m", "property": "orbital make-up of the electronic states", "method": {"name": "r²SCAN, with Löwdin's projections of the states", "program": "our DFT code", "known_error": "In our tests on 61 crystals, our DFT code and VASP agreed within 0.05 eV on a centre and 1 point on a share nine times in ten, but another choice of orbitals often changes a share by 10 to 60% of itself, and typically moves a centre by 0.1 eV, or by 0.3 for an early metal's d and 0.7 for a metal's p."}, "notes": ["Our DFT code projects the states on free atoms' orbitals, made orthogonal by Löwdin's method, and our own script averages over energy, so counts and shares are approximate.", "A shell's centre is the mean energy of the middle 80% of its filled states, over all its element's atoms, and its marks are the means around their 10% and 90% points. Its count includes its share of the bonds, so a formally empty shell has one too.", "What a shell has below the lowest energy that is counted, as in the 2s bands of N, O and F, is left out, so its count can be short.", "Energies are from the Fermi level, and states are counted down to −12 eV. A shell may have gaps between its marks, so its centre is a mean and needn't be a level. Weight in a distant band can pull a mark far out, and the centre too.", "Densities of states are of both spins, and are converged to about 5%, except beside narrow peaks and in dips. Those at the Fermi level are averaged over about 0.1 eV, so beside a steep edge they take in its tail.", "The rest of the states lies in shells that aren't named, such as most elements' outer s, or in no orbital, as between the atoms. Most metals' empty p shells aren't projected on, so their neighbours' counts and shares take in part of that weight.", "The empty d shell of Sr is projected on for the shares, and not for the counts.", "The d shell of Sr is wide enough to take in part of the neighbours' states, so its weight at the Fermi level can be too high.", "The remaining notes are on the crystal's structure and ground state.", "Without a U, r²SCAN can turn an insulating oxide or halide with moments into a metal.", "r²SCAN can give a metal moments that are too large, or that the real one lacks, and can choose the wrong order."], "values": {"filled_shells": {"Cu 3d": {"electrons_per_atom": 9.2, "centre_eV": -2.9, "lower_mark_eV": -4.9, "upper_mark_eV": -1.1}, "O 2p": {"electrons_per_atom": 5.2, "centre_eV": -2.86, "lower_mark_eV": -5.4, "upper_mark_eV": -1.0}}, "states_at_the_fermi_level_per_eV_per_atom": 0.21, "mean_states_per_eV_per_atom_in_ranges_from_the_fermi_level": {"−1.5 to 0 eV": 0.9, "−0.3 to 0 eV": 0.19, "0 to 0.3 eV": 0.22, "0 to 1.5 eV": 0.16}, "shares_at_the_fermi_level_percent": {"O 2p": 46, "Cu 3d": 45, "Sr 4d": 1, "the rest": 8}, "states_at_the_fermi_level_per_eV_per_atom_of_its_element": {"Sr 4d": 0.009, "Cu 3d": 0.38, "O 2p": 0.18}}, "structure": {"cell": {"a": 15.61, "b": 7.761, "c": 8.071, "beta": 118.88}, "sites": [["Sr", "4e", 0.25, 0.25, 0], ["Sr", "4g", 0, 0.2517, 0], ["Sr", "8j", 0.12, 0.2393, 0.5001], ["Cu", "4i", 0.0649, 0, 0.7608], ["Cu", "4i", 0.1886, 0, 0.2464], ["Cu", "4i", 0.3149, 0, 0.7522], ["Cu", "4i", 0.435, 0, 0.2405], ["O", "2c", 0, 0, 0.5], ["O", "4i", 0.0643, 0, 0.2338], ["O", "4i", 0.1971, 0, 0.7661], ["O", "4i", 0.3146, 0, 0.2541], ["O", "4i", 0.4378, 0, 0.7464], ["O", "8j", 0.0674, 0.255, 0.7695], ["O", "8j", 0.1889, 0.2501, 0.2554]], "relaxed_in": "r²SCAN", "starting_structure": "a calculated one from the Materials Project"}, "ground_state": {"method": "r²SCAN", "program": "our DFT code", "energy_above_hull_meV_per_atom": 40, "magnetic_order": "ferrimagnetic", "kind_of_order_is_decided_in_this_method": false}, "notes_on_the_results": {"notes": ["Within 1.5 eV of the Fermi level the density of states, per eV and atom and averaged over about 0.1 eV, is highest (2.01) at −1.35 eV. It stays above half of that from −1.58 to −0.88 eV, which reaches beyond those 1.5 eV. Within 1.5 eV of the Fermi level it is lowest (0.057) at +1.00 eV."]}, "run_times": {"this_property": ["Our DFT code, r²SCAN single point with density of states, 8 runs (33 atoms, 10×10×10 k-mesh for the density of states, spin-polarised): from 9.4 min (180 k-points) to 55 min (8×8×8 k-mesh) on 16 vCPUs (AMD EPYC), summing to 4.0 h.", "Of these, the runs added for the analysis of the shells (methods run: r²SCAN) used 30 vCPU-hours.", "Of these, the runs added for the analysis of the Fermi level (methods run: r²SCAN) used 34 vCPU-hours.", "A calculation may also rest on runs that weren't added for it."]}}